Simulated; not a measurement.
{"formula": "Li3SbO4", "space_group": "P2/c", "property": "Bader charges", "method": {"name": "r²SCAN, with Bader's analysis of the density", "program": "our DFT code", "known_error": "In our tests on over 100 crystals, our DFT code's and VASP's mean charges of an element differed by 0.01 e in the median, and by about 0.3 e at most, in perchlorates, where our DFT code's match a calculation with all the electrons."}, "notes": ["Sites are numbered by element in the order of the structure's list, and are given only where an element's atoms differ by 0.05 e or more.", "A Bader charge is not an oxidation state: in a salt it's usually smaller, and in an alloy it also counts how the atoms share the space.", "Our own script averages the atoms' charges, and gives any maximum of the density on a bond between two like atoms of a non-metal or metalloid to those atoms.", "The values leave out spin–orbit coupling.", "The remaining notes are on the crystal's structure and ground state.", "The gap in r²SCAN is typically 20 to 30% too narrow, by our tests."], "structure": {"cell": {"a": 5.113, "b": 6.079, "c": 5.113, "beta": 108.54}, "sites": [["Li", "2e", 0, 0.0709, 0.25], ["Li", "2e", 0, 0.6469, 0.25], ["Li", "2f", 0.5, 0.8891, 0.25], ["Sb", "2f", 0.5, 0.3555, 0.25], ["O", "4g", 0.255, 0.1386, 0.0227], ["O", "4g", 0.2762, 0.3977, 0.5061]], "relaxed_in": "r²SCAN", "starting_structure": "a measured one from the Crystallography Open Database"}, "values": {"mean_charges_e": {"Li": 0.9, "Sb": 3.0, "O": -1.43}, "charges_of_unlike_sites_e": {"O1": -1.47, "O2": -1.38}, "mean_basin_volumes_Å3": {"Li": 3.0, "Sb": 8.9, "O": 14.4}}, "ground_state": {"method": "r²SCAN", "program": "our DFT code", "energy_above_hull_meV_per_atom": 0, "magnetic_order": "none"}, "run_times": {"this_property": ["Our DFT code, r²SCAN single point with Bader charges (16 atoms, 280 k-points): 6 s on 16 vCPUs (AMD EPYC)."]}}